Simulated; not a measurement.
{"formula": "Zr2TiPd4Sb4", "space_group": "I-42m", "property": "lattice thermal conductivity", "of": {"temperature_K": 300}, "method": {"name": "the phonons' Boltzmann equation with three-phonon, four-phonon and isotope scattering, and wave-like tunnelling between branches, on forces from r²SCAN", "program": "The DFT code, phono3py 4.13 and FourPhonon 1.3, with our own scripts for the force constants", "known_error": "In our test of r²SCAN near 300 K on 44 crystals that are bonded in three dimensions, it lay typically 13% above single crystals' measured values and 50% above polycrystals', and one in ten was off by a factor of 2."}, "notes": ["Zr and Ti are ordered here on sites with like surroundings, over which a real sample may mix them at random. The conductivity is the ordered model's. Scattering by disorder is left out, so the disordered alloy's may be several times lower, above all where it mixes unlike masses.", "The conductivity is a mean over directions, for the perfect lattice as it is at 0 K, whether or not that survives to this temperature.", "The force constants were fitted to the forces in 126 randomly displaced supercells, with Born charges found by perturbation theory with r²SCAN.", "The strongest bonds set the cubic forces' share, which says little of a loosely held atom.", "The carriers' medians are weighted by the heat that each mode carries, and that of the free path needn't be the product of the other two. These medians follow whichever modes still carry the heat, so more scattering can raise them.", "Branches are counted from the lowest at each wavevector.", "The phonons' mesh has 810 wavevectors, and a listed mode's share of the heat is that of all its equivalent wavevectors together. The modes nearest Γ also stand for the longer waves that the mesh misses, so their shares, and those of the lowest frequencies, depend on the mesh.", "Tunnelling between branches is in the conductivity, and is left out of the shares of the heat and of the medians.", "The grains' walls are taken to scatter every phonon. The values by axis within one grain include tunnelling.", "An element's sites are numbered in the order in which the structure lists them.", "Wavevectors q are in the reciprocal axes of the conventional cell.", "The values leave out spin–orbit coupling."], "caution": "The crystal's structure or ground state is in some doubt; see the notes after the results.", "values": {"conductivity_W_per_m_K": 8.3, "conductivity_by_axis_W_per_m_K": {"a": 8.5, "b": 8.5, "c": 7.8}, "isotopically_pure_conductivity_W_per_m_K": 8.4, "conductivity_in_100_nm_grains_W_per_m_K": 4.1, "conductivity_by_axis_within_one_100_nm_grain_W_per_m_K": {"a": 4.4, "b": 4.4, "c": 3.5}, "frequency_below_which_heat_is_carried_in_100_nm_grains_cm-1": {"50%": 58, "90%": 127}, "percent_of_heat_by_the_lowest_three_branches_in_100_nm_grains": 67, "lattice_thermal_diffusivity_mm2_per_s": 4.7, "isochoric_heat_capacity_MJ_per_m3_K": 1.77, "heat_carriers": {"median_free_path_nm": 100, "median_speed_km_per_s": 2.3, "median_lifetime_ps": 36, "percent_of_heat_capacity_that_carries_half_the_heat": 0.85}, "frequency_below_which_heat_is_carried_cm-1": {"50%": 43, "90%": 93}, "percent_of_heat_by_frequency_cm-1": {"0 to 20": 13, "20 to 40": 33, "40 to 60": 26, "60 to 80": 12, "80 to 100": 8, "100 to 120": 2, "120 to 140": 1, "over 140": 4}, "percent_of_heat_by_branch": {"1": 28, "2": 26, "3": 27, "4": 5, "5": 2, "6": 2, "7 to 33": 9}, "modes_that_carry_the_most_heat": [{"branch": 3, "at": "q = (1/9, 0, 1/5)", "equivalent_wavevectors": 8, "frequency_cm-1": 37, "speed_km_per_s": 4.5, "lifetime_ps": 73, "percent_of_heat": 4.7}, {"branch": 3, "at": "q = (1/9, 0, 0)", "equivalent_wavevectors": 4, "frequency_cm-1": 27, "speed_km_per_s": 4.4, "lifetime_ps": 110, "percent_of_heat": 4.2}, {"branch": 1, "at": "q = (1/9, 0, 1/5)", "equivalent_wavevectors": 8, "frequency_cm-1": 17, "speed_km_per_s": 2.1, "lifetime_ps": 210, "percent_of_heat": 3.1}, {"branch": 1, "at": "q = (1/9, 0, 0)", "equivalent_wavevectors": 4, "frequency_cm-1": 15, "speed_km_per_s": 2.5, "lifetime_ps": 250, "percent_of_heat": 3.0}, {"branch": 3, "at": "q = (0, 0, 1/5)", "equivalent_wavevectors": 2, "frequency_cm-1": 24, "speed_km_per_s": 4.5, "lifetime_ps": 140, "percent_of_heat": 2.4}, {"branch": 2, "at": "q = (1/9, 0, 1/5)", "equivalent_wavevectors": 8, "frequency_cm-1": 21, "speed_km_per_s": 2.6, "lifetime_ps": 110, "percent_of_heat": 2.3}, {"branch": 3, "at": "q = (1/9, 1/9, 1/5)", "equivalent_wavevectors": 8, "frequency_cm-1": 47, "speed_km_per_s": 4.5, "lifetime_ps": 39, "percent_of_heat": 2.2}, {"branch": 3, "at": "q = (1/9, 1/9, 0)", "equivalent_wavevectors": 4, "frequency_cm-1": 40, "speed_km_per_s": 4.6, "lifetime_ps": 58, "percent_of_heat": 2.0}], "heat_capacity_weighted_anharmonic_linewidth_percent_of_frequency": 0.52, "cubic_forces_at_classical_thermal_displacements_percent_of_harmonic": 16, "four_phonon_percent_of_heat_carrying_phonons_scattering": 3, "tunnelling_percent_of_conductivity": 1}, "structure": {"cell": {"a": 6.287, "c": 12.426}, "sites": [["Zr", "4d", 0, 0.5, 0.25], ["Ti", "2a", 0, 0, 0], ["Pd", "8i", 0.2336, 0.2336, 0.1255], ["Sb", "4c", 0, 0.5, 0], ["Sb", "4e", 0, 0, 0.2634]], "relaxed_in": "r²SCAN", "starting_structure": "a calculated one from the Open Quantum Materials Database"}, "ground_state": {"method": "r²SCAN", "program": "dft", "energy_above_hull_meV_per_atom": 6, "magnetic_order": "none"}, "notes_on_the_results": {"notes": ["The conductivity would be 4% higher without four-phonon scattering, and unchanged in the relaxation-time approximation.", "Our own correction for the longest sound waves, which phono3py's mesh samples poorly, gives 13% of the conductivity.", "By the fitted force constants, the lowest optical mode at Γ is 94 cm⁻¹, with 69% of its kinetic energy on Sb (69% on Sb2) and 31% on Pd; and the lowest mode of the waves that double the cell, at the zone-boundary point q = (0, 0, 1), is 54 cm⁻¹, moving the atoms mostly perpendicular to c, with 45% of its kinetic energy on Sb (25% on Sb2 and 20% on Sb1), 35% on Pd and 20% on Zr. A mode can be low because its atoms are heavy, so these shares needn't show which atom is held most loosely.", "A separate calculation of its harmonic spectrum, by frozen waves, found no imaginary mode at its own wavevectors.", "The remaining notes are on the crystal's structure and ground state.", "Without spin–orbit coupling, a narrow gap in r²SCAN of a compound of Sb, Te, Hg or Tl can be too wide as well as too narrow."]}, "run_times": {"this_property": ["Drawing of randomly displaced supercells: 1 s on 4 vCPUs (Intel Xeon).", "r²SCAN single point, 118 runs: from 10 s (33 atoms, 12 k-points) to 43 s (55 atoms, 16 k-points) on 16 vCPUs, summing to 39 min.", "r²SCAN single point, 12 runs (33 atoms, 9 k-points): 26 to 31 s each on 4 vCPUs (AMD EPYC), summing to 5.7 min.", "r²SCAN DFPT permittivity and Born charges with their ground state (11 atoms, 5×5×5 k-mesh, further k-points of its own for the field's response): 35 s on 16 vCPUs (AMD EPYC).", "phono3py and FourPhonon, phonon Boltzmann transport with three-phonon scattering and randomly sampled four-phonon processes, after a fit of force constants to given forces (11 atoms, 810 three-phonon q-points): 2.5 min on 16 vCPUs (AMD EPYC).", "Together these used 12 vCPU-hours."]}}